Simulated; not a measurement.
{"formula": "PbSe", "space_group": "Fm-3m", "property": "shifts of the vibrations at Γ with pressure", "method": {"name": "harmonic modes at Γ, from force constants by displacements in r²SCAN+rVV10, in cells with 2% less and more volume, with the shape and atoms relaxed", "program": "The DFT code, with our own scripts for the modes and their slopes", "known_error": "In our tests on 14 insulators without moments, half of 62 measured slopes, all under 10 cm⁻¹ per GPa, were met within 0.4, and nine in ten within 1.1."}, "notes": ["A Grüneisen parameter is −d ln ν/d ln V, and a slope is that times the frequency over the bulk modulus, both at zero pressure and 0 K.", "Under 50 cm⁻¹ neither a Grüneisen parameter nor a slope counts as a value, since a small error in the forces can change them much.", "In our tests, two codes' Grüneisen parameters differed by up to 0.15 for lines above 170 cm⁻¹, and mostly by up to 0.4 for those from 90 to 150, and none under 90 was compared. For a line near 90 cm⁻¹ that pressure softens fast, they were −5.9 and −4.4.", "Polar modes are taken at their transverse frequencies.", "The vibrations are calculated without spin–orbit coupling, which can shift them with such heavy atoms.", "The remaining notes are on the crystal's structure and ground state.", "Without spin–orbit coupling, the gap in r²SCAN+rVV10 of a compound of Pb, Bi or Po can be far wider than the real one, as it is in PbTe and Bi₂Te₃.", "With spin–orbit coupling a gap in r²SCAN+rVV10 is usually too narrow, so it needn't be nearer the real one than the gap without."], "values": {"highest_mode_slope_cm-1_per_GPa": null, "highest_mode_gruneisen_parameter": null, "least_gruneisen_parameter_of_modes_from_50_cm-1": null, "modes": [{"frequency_cm-1": 44, "symmetry": "T1u", "allowed_in": "infrared", "gruneisen_parameter": null, "slope_cm-1_per_GPa": null, "kinetic_energy_and_motion": "Se 72%, Pb 28%"}], "bulk_modulus_GPa": 54}, "measured": ["Measured: bulk modulus 54.1 GPa.", "Measured: bulk modulus 54 GPa (cubic, from elastic constants)."], "structure": {"cell": {"a": 6.14}, "sites": [["Pb", "4a", 0, 0, 0], ["Se", "4b", 0.5, 0.5, 0.5]], "relaxed_in": "r²SCAN+rVV10", "starting_structure": "a calculated one from the Materials Project"}, "ground_state": {"method": "r²SCAN+rVV10", "program": "dft", "energy_above_hull_meV_per_atom": 0, "magnetic_order": "none"}, "notes_on_the_results": {"notes": ["A separate calculation of its harmonic spectrum, by frozen waves, found no imaginary mode at its own wavevectors.", "The remaining notes are on the crystal's structure and ground state.", "The crystal's relaxation began in space group Pnma with 8 atoms in the primitive cell, and ended within 0.03 Å of the higher symmetry of space group Fm-3m.", "An estimate puts this formula's other structure higher. It rests on a stored DFT result in the DFT code's r²SCAN+rVV10."]}, "run_times": {"this_property": ["r²SCAN+rVV10 relaxation in a fixed cell, 3 runs (2 atoms, 9×9×9 k-mesh, 1 step): 5 s each on 4 vCPUs (AMD EPYC), summing to 15 s.", "r²SCAN+rVV10 finite-difference Γ-point phonons with their ground state (2 atoms, 9×9×9 k-mesh): 13 s on 4 vCPUs (AMD EPYC).", "r²SCAN+rVV10 finite-difference Γ-point phonons with their ground state, 3 runs (2 atoms, 14×14×14 k-mesh): 8 to 9 s each on 16 vCPUs (AMD EPYC), summing to 25 s.", "Together these used 8.5 vCPU-minutes."]}}